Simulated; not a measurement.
{"formula": "Ba2TiS4", "space_group": "Pnma", "property": "point defect", "of": {"defect": "Al on Ti's site"}, "method": {"name": "HSE06 supercell at one k-point, with the atoms held where r²SCAN+rVV10 left them after a search in PBEsol, and corrected for its size", "program": "VASP 6.6.1, with our DFT code for the band gap and the permittivities, and pydefect 0.10.1 for the correction"}, "notes": ["Charges from +1 to −1 were calculated, in a supercell of 56 atoms whose images lie 11.4 Å apart. There, at one mean-value k-point, away from Γ, VASP relaxed eleven defect structures with PBEsol, and then, with r²SCAN+rVV10, the best at each charge that the defect held. A relaxation stops, often at its first step in the second functional, once it is predicted to gain under 4 meV more in the first or 8 meV in the second, and that gain is counted. One that runs out of steps may have up to 50 meV left. The size correction (after Kumagai and Oba) uses a static permittivity of 12 to 20 by axis.", "This Al has no valence electron left to give once the defect's charge is −1, so at +1 the further holes are on the host's atoms. Only the nearest neighbours are listed, so longer bonds may be left out.", "The remaining notes are on the crystal's structure and ground state.", "The gap in r²SCAN+rVV10 is typically 20 to 30% too narrow, by our tests."], "caution": "Some of these results are doubtful; see the notes after them.", "structure": {"cell": {"a": 9.083, "b": 6.815, "c": 12.329}, "sites": [["Ba", "4c", 0.0246, 0.25, 0.1734], ["Ba", "4c", 0.367, 0.25, 0.9168], ["Ti", "4c", 0.2721, 0.25, 0.5737], ["S", "4c", 0.0187, 0.25, 0.9067], ["S", "4c", 0.1927, 0.25, 0.4009], ["S", "8d", 0.1672, 0.5096, 0.6503]], "relaxed_in": "r²SCAN+rVV10", "starting_structure": "a measured one from the Crystallography Open Database"}, "values": {"host_band_gap_eV": 2.96, "stable_charges": [1, -1], "transition_levels": [{"charges": "+1/-1", "above_valence_band_eV": 0.9, "below_conduction_band_eV": 2.06}]}, "ground_state": {"method": "r²SCAN+rVV10", "program": "our DFT code", "energy_above_hull_meV_per_atom": 0, "magnetic_order": "none"}, "notes_on_the_results": {"notes": ["VASP then ran HSE06 on four of the defect's structures and on the perfect cell, with the atoms held. Those are the states that were stable in r²SCAN or might become so, and the hybrid hasn't tested any other charge. The valence-band top is the perfect cell's highest level, moved by r²SCAN's step from its k-point to the true top, and the gap of 3.0 eV is HSE06's by our DFT code.", "As the Fermi level rises through the gap, the defect's charge goes from +1 to −1. (+1/−1) lies 0.90 eV above the valence-band top and 2.06 eV below the conduction-band bottom. It takes more than one electron at once (negative U), and there the charge 0 lies 0.40 eV higher.", "Counting from the valence-band top, the study from r²SCAN+rVV10's energies, in the same gap, has (+1/−1) at 0.80 eV.", "At a charge of −1, it has 4 S at 2.21 to 2.25 Å, where Ti had 4 S at 2.22 to 2.25 Å. At a charge of +1, it has 4 S at 2.14 to 2.29 Å, where Ti had 4 S at 2.22 to 2.25 Å, and lies 0.3 Å off the site, and 2 S atoms have moved 0.9 Å off their sites, and two S have formed a bond of 2.13 Å.", "HSE06 often makes so wide a gap too narrow, by a few tenths of an eV or, in the widest, by over 2 eV, so levels may lie further from one edge or both than is given, and one just inside the true gap may be missed.", "The remaining notes are on the crystal's structure and ground state.", "Learned potentials relaxed some other structures of this formula and put them higher, and DFT didn't calculate them, so one may still be lower."], "on_the_method": {"known_error": "Only two deep acceptors' levels were checked, which were 0.06 and 0.13 eV deeper than measured."}}, "run_times": {"this_property": ["Our DFT code, r²SCAN single point (28 atoms, 18 k-points): 20 s on 4 vCPUs (AMD EPYC).", "Our DFT code, r²SCAN single point (28 atoms, 48 k-points): 13 s on 16 vCPUs (AMD EPYC).", "Our DFT code, r²SCAN single point with band energies, 2 runs (28 atoms, 18 k-points): 13 s (bands at 19 k-points) and 23 s (bands at 44 k-points) on 16 vCPUs (AMD EPYC).", "Our DFT code, HSE06 single point with band energies (28 atoms, 18 k-points, bands at 1 k-point): 3.7 min on 32 vCPUs (AMD EPYC).", "Our DFT code, r²SCAN single point with band energies (28 atoms, 32 k-points, bands at 4 k-points): 14 s on 16 vCPUs (AMD EPYC).", "Our DFT code, r²SCAN DFPT Γ-point phonons, permittivity and Born charges with their ground state (28 atoms, 24 k-points, further k-points of its own for the field's response): 1.8 min on 16 vCPUs (AMD EPYC).", "pydefect, finite-size charge corrections, 18 runs: 2 to 4 s each on 4 vCPUs, summing to 44 s.", "Its runs, timed or not, include those on the perfect crystal, and the semilocal search for the defect's structures."]}}